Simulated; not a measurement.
{"formula": "Na3Ac2NpTe6", "space_group": "C2/m", "property": "effective masses", "method": {"name": "r²SCAN+rVV10 without spin–orbit coupling or phonons, as the bare bands' conductivity masses, averaged over each edge's carriers at 300 K", "program": "The DFT code and BoltzTraP2 26.3.1", "known_error": "We have no test on magnets or on f bands, whose masses depend strongly on the functional."}, "notes": ["A carrier's mass is the harmonic mean over directions.", "The distance to the next band is the least at one k-point, among the states within 0.1 eV of the edge.", "The masses are averaged over magnetic domains.", "The moments are held in their order, which a real crystal may have lost at 300 K. Another order, even of nearly the same energy, can halve or double a heavy mass.", "In reality an actinide's 5f bands are much changed by spin–orbit coupling and by correlation, which are left out, so the figures for any edge that is made of them are only a rough guide.", "The remaining notes are on the crystal's structure and ground state.", "A partly filled 5f shell has several states in r²SCAN, and a calculation can end in one that is up to 0.1 eV per atom above the lowest, with another gap and another ranking of the magnetic orders.", "The ground state's moments on neptunium are the spins alone, without the orbital moments that spin–orbit coupling brings. The real moments on neptunium, and their order, may be quite different, or they may vanish.", "With moments on an open 5f shell, the gap in r²SCAN+rVV10 was typically one to two thirds of HSE06's in our tests, both without spin–orbit coupling, which may narrow them.", "With spin–orbit coupling a gap in r²SCAN+rVV10 is usually too narrow, so it needn't be nearer the real one than the gap without.", "r²SCAN+rVV10 can choose the wrong magnetic order, or give one to a crystal that really has none."], "caution": "The crystal's structure or ground state is in some doubt; see the notes after the results.", "values": {"electron_mass_mₑ": 0.48, "electron_masses_by_direction_mₑ": {"at 27° from [101]": 0.43, "along b": 0.49, "at 14° from [10−1]": 0.56}, "electron_density_of_states_mass_mₑ": 1.2, "effective_density_of_conduction_states_at_300_K_per_cm3": 3.4e+19, "distance_to_the_next_conduction_band_of_its_spin_eV": 0.17, "hole_mass_mₑ": 2.9, "hole_masses_by_direction_mₑ": {"at 6° from the normal to the ab plane": 1.4, "along b": 5.3, "at 6° from a": 9.6}, "hole_density_of_states_mass_mₑ": 2.8, "effective_density_of_valence_states_at_300_K_per_cm3": 1.2e+20, "distance_to_the_next_valence_band_of_its_spin_eV": 0.08}, "structure": {"cell": {"a": 20.067, "b": 4.674, "c": 9.189, "beta": 101.76}, "sites": [["Na", "2a", 0, 0, 0], ["Na", "4i", 0.3325, 0, 0.666], ["Ac", "4i", 0.3348, 0, 0.17], ["Np", "2c", 0, 0, 0.5], ["Te", "4i", 0.1625, 0, 0.5748], ["Te", "4i", 0.1654, 0, 0.0864], ["Te", "4i", 0.4976, 0, 0.737]], "relaxed_in": "r²SCAN+rVV10", "starting_structure": "a calculated one from the Alexandria database"}, "ground_state": {"method": "r²SCAN+rVV10", "program": "dft", "energy_above_hull_meV_per_atom": 5, "magnetic_order": "antiferromagnetic"}, "notes_on_the_results": {"notes": ["The magnetic cell is twice as large as the crystal's primitive cell. That folds the bands, so the next band can be the same one, brought from another wavevector.", "The remaining notes are on the crystal's structure and ground state.", "The ground state's band edges weren't searched for again with spin–orbit coupling, so its gap with that may be too wide."]}, "run_times": {"this_property": ["r²SCAN+rVV10 single point with band energies, 6 runs (24 atoms, 48 k-points, spin-polarised): from 7.0 min (bands at 38 k-points) to 25 min (bands at 320 k-points) on 16 vCPUs (Intel Xeon), summing to 86 min.", "BoltzTraP2, band interpolation and Boltzmann transport (24 atoms, 20 bands, 724 irreducible k-points): 46 s on 4 vCPUs (AMD EPYC).", "Together these used 23 vCPU-hours."]}}